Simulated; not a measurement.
{"defect": "a dangling bond on Si, backed by two Ge and one Si", "passivant": "O", "place": "0.6 Å into the Si₀.₇₅Ge₀.₂₅ from interface 4, the lower (001) face of Si₀.₇₅Ge₀.₂₅ under SiO₂", "stack": "HfO₂/SiO₂ on Si₀.₇₅Ge₀.₂₅(001)", "series": ["one dangling bond's passivants (at H116, a dangling bond on Si, backed by two Ge and one Si) in a stack of HfO₂/SiO₂ on Si₀.₇₅Ge₀.₂₅(001), by the passivant", "O on the dangling bonds in a stack of HfO₂/SiO₂ on Si₀.₇₅Ge₀.₂₅(001)"], "model": "The clean cell has 289 atoms and is 10.9 × 10.9 Å in the plane. It repeats 16 Å of Si₀.₇₅Ge₀.₂₅, 6 Å of amorphous SiO₂, 10 Å of amorphous HfO₂ and 6 Å of amorphous SiO₂, with no vacuum. The cell is a periodic stack of 16 Å of Si₀.₇₅Ge₀.₂₅(001), at Si's r²SCAN lattice in the plane, and 10 Å of amorphous HfO₂, of about 9.5 g/cm³, with 6 Å of amorphous SiO₂ between them on each side. The alloy is ordered, and its outermost plane on each face is all Si. The channel's two faces have 24 Si–O and 4 Si–H bonds, and 2 Si–Si between their own atoms. The film has just enough oxygen to close every shell. The learned potentials NEP89 and PET-MAD melted the film and cooled it over about 160 ps, with restraints that kept the faces' chosen bonds, the layers and a small dipole, and kept it from crystallising. It was chosen from several such quenches for a clean gap and a weak field in the channel, in r²SCAN, as HfO₂/SiO₂ on Si(001), whose elements were then changed. r²SCAN made and undid 12 defects in it, to let it settle, and relaxed its atoms and its period. A real interface has many local structures, and this is only one model.", "method": "Plane-wave PAW DFT in our DFT code, with waves that fade out about a cutoff of 510 eV and end at 561, the one k-point (¼, ¼, ¼) and 0.01 eV of Gaussian smearing. The meta-GGA r²SCAN and the screened hybrid HSE06 each relaxed all the atoms, at a fixed lattice. The learned potential PET-MAD, which knows no charge, relaxed 11 starts of the bare defect and 44 with the passivant, and proposed their forms. Rough neutral single points, and then the relaxed states' orbitals, suggested which charges could be stable with the Fermi level between about -1.6 and 2.5 eV on HSE06's scale below. No charge past ±4 was tried, nor past ±2 in a cell that differs from the clean one only by an O atom or an added H. r²SCAN relaxed the likeliest forms, and any that were built by rule, with the charge +1, 0 or −1 when bare and 0 or −1 with the passivant. In each charge that the passivated one held, it also relaxed any new form among the lowest two that another learned potential found from those forms and 32 or more distortions. For the passivated defect that search had two rounds, whose starts and forms are counted together, repeats included. The second had more and other distortions, and handed up to twice as many forms to r²SCAN. HSE06 relaxed the lowest of them, and further starts. Each charge's lowest state was then solved again with a free spin and a search for lower electronic states. A charge counts only if it stays at the defect, and its periodic images are removed by this study's own solution of Komsa and Pasquarello's model for layered dielectrics. The single points are only of the charges that HSE06 holds. So small a cell can't show a shallow level. A layer's band edges are calculated apart, in the same functional on a k-mesh, and lined up by the potential at its inner atoms. They are the bulk material's, and lack a thin layer's confinement, though a monolayer's are those of the lone sheet. A crystal's have r²SCAN's shift from spin–orbit coupling, which nothing else has, and a glass's lie in the tails of its bands. No energy has vibrations or temperature.", "known_errors": "Against 10 measured activation energies of H₂'s reaction with dangling bonds and of the H's loss, with zero-point terms, HSE06 was 0.35 eV off on average (16% of their size). That missed our marks, but beat predicting no change between like cases. The others' mean misses were: HISS 0.36 eV (17%), r²SCAN 0.39 eV (18%). At the Si and Ge of a channel, its barriers counted from H₂ in the gas were on average 0.33 eV too low (21%), and its energies to free an H atom 0.48 eV too high (18%). Some of the measured barriers count from H₂ dissolved in the oxide, which could move that first error by 0.1 eV (6%) either way. Those are all in Si, SiGe, SiC or SiO₂, and no other material's, passivant's or step's energy was checked. r²SCAN's anharmonic X–H stretches were on average 2.6% from 12 measured ones, some of them on free surfaces. That failed our check, as it did no better between like cases than predicting no change. Against 10 measured levels of dangling bonds at Si and SiC under SiO₂, HSE06 was 0.58 eV off on average (28% of the gap). That failed our check, as it did no better between like cases than predicting no change. On Si its +1/0 levels were on average 0.31 eV too low (28%), and its 0/−1 levels 0.13 eV too high (12%). On SiC those of a C adatom over a second-layer C, which may not be the measured centre, were 2.01 eV too high (62%). Against 46 measured levels of main-group defects in bulk crystals, placed in the middle of such stacks' channels, HSE06 gave a value for 43, and was 0.13 eV off on average (7% of the gap). That missed our marks, but beat predicting no change between like cases. Against 24 measured levels of transition metals placed likewise, HSE06 was 0.18 eV off on average (13% of the gap). That passed our check. Against 9 measured levels in insulators, which are less surely assigned, HSE06 gave a value for 7, and was 0.54 eV off on average (8% of the insulator's calculated gap), mostly too low. That missed our marks, but beat predicting no change between like cases. Against 36 measured valence offsets at insulators, HSE06 was 0.73 eV off on average (36% of their size), mostly too low. That missed our marks, but beat predicting no change between like cases. HSE06's isotropic hyperfine couplings were a median of 22% from 9 measured ones. That missed our marks, but beat predicting no change between like cases. This stack's HSE06 barrier for holes from amorphous HfO₂ into amorphous SiO₂, as a mean over its interfaces, is 0.54 eV (53%) under the median of 2 laboratories' measurements. A 4×4 k-mesh moved r²SCAN's formation energies of seven defects by up to 0.03 eV (about 1%) in a stack on Si that is 12 Å wide, and a Si vacancy's by 0.18 eV (about 5%) in one of 11 Å. The search for forms had one round unless the method says two, and it can miss a lower one, above all in a glass. After one round, a harder search put some charge over 0.1 eV lower in r²SCAN in 18 of 70 random defects, by 0.55 eV on average (19% of those formation energies) and up to 1.3. After two, a third round did so in 8 of 50 others, by 0.47 eV on average (23% of those formation energies) and up to 1.0. A state with fewer than two unpaired electrons had our DFT code's light search for lower electronic states, and its standard one lowered none of 180 such states. In 139 defects, VASP's r²SCAN levels on the same structures differed by 0.02 eV on average (0.8% of the first layer's HSE06 gap). In 73 cases drawn at random, a wider search from another seed found a passivated form over 0.1 eV lower in r²SCAN for 21, by up to 3.44 eV (74% of its binding energy). In 69 cases, VASP's r²SCAN binding energy on the same structures differed by 0.03 eV on average (0.5%).", "notes": ["The stack was built round an H atom at this site, so a larger passivant may have less room than one that was there as the insulator grew.", "In each charge the search preferred forms in which the passivant stays as a cap on that atom. One with other bonds can be lower.", "In HSE06 the passivant isn't only a cap, as it also bonds to other atoms: in charge −1, Si131. Such a charge's energies aren't those of one bond.", "Bare: At a level outside the gap of Si₀.₇₅Ge₀.₂₅, one of the two charges would in time give its carrier to those bands. It stays at the defect here, since this thin cell's gap is wider or its own atoms hold it.", "With the passivant: Other charges were tried only in r²SCAN, which gave none that HSE06 took up. This cell can't show a shallow level."], "conventions": "Edges, levels and orbitals count from each functional's own valence edge of Si₀.₇₅Ge₀.₂₅, where that layer comes nearest to the bare defect. A built-in field makes that edge vary with depth, which moves any energy that changes the charge. A binding energy is what it takes to remove the passivant, and a reaction energy is negative where passivation gives energy off. An energy at an edge or at mid-gap has the Fermi level there in Si₀.₇₅Ge₀.₂₅, and each defect in its lowest held charge. Atoms keep their numbers in the clean stack, added ones follow those, and z runs across the layers. Each near atom is at its periodic image nearest the defect, so a bond may cross the cell's edge. An IAO charge is an atom's charge in our DFT code's intrinsic atomic orbitals.", "band_edges_eV": {"HSE06": {"Si₀.₇₅Ge₀.₂₅": {"valence": 0.0, "conduction": 0.91}, "amorphous HfO₂": {"valence": -3.5, "conduction": 2.05}, "amorphous SiO₂": {"valence": -4.07, "conduction": 3.4}}, "HISS": {"Si₀.₇₅Ge₀.₂₅": {"valence": 0.0, "conduction": 1.17}, "amorphous HfO₂": {"valence": -3.94, "conduction": 2.42}, "amorphous SiO₂": {"valence": -4.61, "conduction": 3.93}}, "TASK": {"Si₀.₇₅Ge₀.₂₅": {"valence": 0.0, "conduction": 0.84}, "amorphous HfO₂": {"valence": -3.25, "conduction": 2.07}, "amorphous SiO₂": {"valence": -3.86, "conduction": 4.64}}, "r²SCAN": {"Si₀.₇₅Ge₀.₂₅": {"valence": 0.0, "conduction": 0.57}, "amorphous HfO₂": {"valence": -2.99, "conduction": 1.46}, "amorphous SiO₂": {"valence": -3.46, "conduction": 2.9}}, "G₀W₀ from HSE06, in the bulk crystal, on HSE06's scale, with no like correction to the defect's levels": {"known_error": "G₀W₀'s edges aren't shown to be better than the hybrids'. It has no vertex terms or vibrations, its gap of Si is 1.41 eV, or 26% over the 1.12 measured at room temperature, and a start from r²SCAN made seven crystals' gaps 6 to 15% narrower.", "Si₀.₇₅Ge₀.₂₅": {"valence": -0.55, "conduction": 0.63}}}, "binding_energy_eV": {"against a free O atom": {"with both in charge −1": {"HSE06": 7.55, "HISS": 7.8, "r²SCAN": 7.77}, "at the valence edge": {"HSE06": 7.06, "HISS": 6.99, "r²SCAN": 7.49}, "at mid-gap": {"HSE06": 7.51, "HISS": 7.58, "r²SCAN": 7.77}, "at the conduction edge": {"HSE06": 7.55, "HISS": 7.8, "r²SCAN": 7.77}}}, "reaction_energy_at_mid-gap_eV": {"exchanging atoms with O₂ molecules": {"HSE06": -4.8, "HISS": -5.05, "r²SCAN": -4.94}, "from H₂O, giving off H₂": {"HSE06": -2.18, "HISS": -2.29, "r²SCAN": -2.45}}, "effect on the gap of Si₀.₇₅Ge₀.₂₅": {"bare, it has a deep level in the gap; with the passivant, it has the charge −1 across the gap, as a fixed charge or an ionised acceptor": ["HSE06", "HISS", "r²SCAN"]}, "lowest_held_charges_as_the_Fermi_level_rises_through_that_gap": {"bare": {"HSE06": ["0", "−1"], "HISS": ["0", "−1"], "TASK": ["0", "−1"], "r²SCAN": ["0", "−1"]}, "passivated": {"HSE06": ["−1"], "HISS": ["−1"], "r²SCAN": ["−1"]}}, "charge_transition_levels_eV": {"bare": {"+1/0": {"HSE06": -0.3, "HISS": -0.25, "TASK": -0.45}, "0/−1": {"HSE06": 0.49, "HISS": 0.81, "TASK": 0.43, "r²SCAN": 0.28}}, "passivated": "No deep level was found."}, "agreement_of_the_functionals": {"spread_of_the_binding_energy_at_mid-gap": "0.26 eV, or 3% of HSE06's binding energy", "all_give_the_reaction_with_the_elements_one_sign": true, "all_give_one_effect_on_the_gap": true}, "bare_at_mid-gap_in_HSE06": [{"charge": "0", "net_spin_moment_mu_B": 1, "atoms": [{"atom": "Si6", "bonds_angstrom": {"Ge16": 2.363, "Ge9": 2.365, "Si5": 2.393}, "bond_angles_degrees": [103.6, 106.4, 109.9], "iao_charge": -0.01, "iao_charge_in_the_clean_stack": 0.11}], "largest_move_of_a_host_atom_angstrom": {"within 5 Å": 0.12, "beyond": 0.08}, "hirshfeld_spins": {"Si6": 0.55}, "hyperfine_couplings_MHz": [{"atom": "Si6", "isotope": "Si-29", "isotropic": -297.1, "principal_values": [-434.2, -229.7, -227.4]}, {"atom": "Si21", "isotope": "Si-29", "isotropic": -46.2, "principal_values": [-53.0, -43.4, -42.1]}, {"atom": "Si22", "isotope": "Si-29", "isotropic": -39.2, "principal_values": [-46.0, -36.2, -35.3]}, {"atom": "Si5", "isotope": "Si-29", "isotropic": -11.0, "principal_values": [-23.6, -5.5, -3.7]}], "localised_orbitals": [{"eV": -0.62, "spin": "up", "filling": 1.0, "share_on_the_near_atoms": 0.65, "largest_shares": {"Si6": 0.32, "Ge16": 0.05, "Si21": 0.05}}, {"eV": 0.89, "spin": "down", "filling": 0.0, "share_on_the_near_atoms": 0.74, "largest_shares": {"Si6": 0.39, "Si5": 0.07}}], "included_correction_for_periodic_images_eV": 0.0}], "passivated_in_HSE06": [{"charge": "−1", "net_spin_moment_mu_B": 0, "atoms": [{"atom": "O290", "bonds_angstrom": {"Si131": 1.613, "Si6": 1.618}, "bond_angles_degrees": [139.3], "iao_charge": -0.91}, {"atom": "Si6", "bonds_angstrom": {"O290": 1.618, "Ge16": 2.346, "Ge9": 2.355, "Si5": 2.417}, "bond_angles_degrees": [106.5, 106.6, 107.6, 110.6, 110.9, 114.6], "iao_charge": 0.6, "iao_charge_in_the_clean_stack": 0.11}, {"atom": "Si131", "bonds_angstrom": {"O290": 1.613, "O161": 1.615, "O213": 1.617, "O276": 1.653}, "bond_angles_degrees": [99.3, 104.1, 104.9, 110.1, 115.9, 121.7], "iao_charge": 1.84, "iao_charge_in_the_clean_stack": 1.83}, {"atom": "O258", "bonds_angstrom": {"Si222": 1.583, "Hf250": 2.02}, "bond_angles_degrees": [103.3], "iao_charge": -0.86, "iao_charge_in_the_clean_stack": -0.89}], "new_bonds_angstrom": {"Si6–O290": 1.62, "Si131–O290": 1.61}, "broken_bonds_angstrom": {"Si131–O258": 3.03}, "largest_move_of_a_host_atom_angstrom": {"within 5 Å": 0.92, "beyond": 0.32}, "included_correction_for_periodic_images_eV": -0.2, "near_atoms_angstrom": {"O290": [0.22, 0.28, -0.73], "Si6": [-0.22, -0.28, 0.73], "Si131": [-0.14, 0.06, -2.28], "Ge16": [-1.05, 1.57, 1.92], "Ge9": [1.65, -1.11, 1.9], "Si5": [-1.85, -2.06, 0.67], "O161": [-1.43, -0.91, -2.42], "O276": [1.29, -0.58, -2.8], "O213": [-0.67, 1.5, -2.8], "O111": [2.45, -2.26, -0.99], "O117": [-2.41, 2.47, -0.99], "O115": [-2.26, -2.71, -0.78], "Si243": [2.57, -1.54, -2.44], "Si257": [-1.83, 2.6, -2.52], "Si21": [-2.43, 0.25, 3.29], "Si13": [-3.66, -1.06, 1.76], "Si22": [0.44, -2.55, 3.31], "Si14": [-0.81, -3.81, 1.78], "O180": [1.46, 3.6, -2.14], "O258": [-0.89, 0.24, -5.21], "Si222": [0.09, 1.13, -6.09], "Hf250": [-2.42, -0.14, -6.47]}}], "charges_tried_and_not_held_with_the_passivant": {"r²SCAN": {"0": "a hole lay in the stack's own filled states, wholly or in part"}}, "run_times": ["r²SCAN relaxation in our DFT code, 9 runs (288 to 289 atoms): 196 to 666 s each on 16 vCPUs (AMD EPYC, Intel Xeon).", "search of the defect's forms with the learned potential PET-MAD, 3 runs (288 to 289 atoms): 180 to 505 s each on 16 vCPUs (AMD EPYC).", "r²SCAN single point with a search for lower states in our DFT code, 6 runs (288 to 289 atoms): 196 to 568 s each on 32 vCPUs (AMD EPYC).", "r²SCAN rough single points on the proposed forms in our DFT code, 2 runs (288 to 289 atoms): 126 to 308 s each on 16 vCPUs (AMD EPYC, Intel Xeon 6975P-C).", "r²SCAN relaxation in our DFT code, 4 runs (288 to 289 atoms): 170 to 582 s each on 32 vCPUs (AMD EPYC, Intel Xeon).", "HSE06 relaxation in our DFT code (289 atoms): 642 s on 32 vCPUs (AMD EPYC).", "HSE06 single point with a search for lower states in our DFT code, 4 runs (288 to 289 atoms): 74 to 87 s each on one H200.", "HSE06 relaxation in our DFT code, 2 runs (288 atoms): 27 to 47 s each on one H200.", "HSE06 relaxation in our DFT code, 2 runs (288 to 289 atoms): 34 to 37 s each on one H100.", "HISS single point with a search for lower states in our DFT code, 3 runs (288 atoms): 84 to 104 s each on one H200.", "HISS single point with a search for lower states in our DFT code, 2 runs (289 atoms): 104 to 105 s each on one H100.", "TASK single point with a search for lower states in our DFT code, 4 runs (288 to 289 atoms): 206 to 634 s each on 32 vCPUs (AMD EPYC).", "relaxations with a learned potential, and not DFT, 2 runs (289 atoms): 13 to 16 s each on one shared H100.", "r²SCAN single point with a search for lower states in our DFT code (289 atoms): 21 s on one H100.", "r²SCAN relaxation in our DFT code (289 atoms): 19 s on one H100.", "HSE06 single point with a search for lower states in our DFT code (289 atoms): 86 s on one H100."]}